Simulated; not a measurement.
{"formula": "Sr2TaVO6", "space_group": "I4/m", "property": "band gap and magnetic moments under pressure", "method": {"name": "r²SCAN+U (U = 1 eV on V), from cells of slightly less and more volume with the shape and atoms relaxed, at 0 K", "program": "dft", "known_error": "In our tests of r²SCAN on nine mostly stiff crystals without moments, the gap's dE/d ln V was on average 1.0 eV from the measured one and its dE/dP 7 meV per GPa, though a soft crystal's error per GPa can be many times that, and those tests say nothing of a magnet's slopes."}, "notes": ["The slopes leave out spin–orbit coupling, which can change them.", "The remaining notes are on the crystal's structure and ground state.", "In our tests on oxides, the gap in r²SCAN with a U missed measured ones by 0.5 eV on average, and was about as often too wide as too narrow.", "r²SCAN+U can choose the wrong magnetic order, or give one to a crystal that really has none.", "With a U, an order of the d orbitals can distort a crystal far more than it really does."], "caution": "The crystal's structure or ground state is in some doubt; see the notes after the results.", "values": {"gap_slope_with_pressure_meV_per_GPa": -13.3, "gap_slope_with_log_volume_eV": 2.29, "least_direct_gap_slope_with_log_volume_eV": 1.72, "log_moment_slope_with_log_volume": 0.3, "hydrostatic_bulk_modulus_GPa": 173}, "structure": {"cell": {"a": 5.548, "c": 8.092}, "sites": [["Sr", "4d", 0, 0.5, 0.25], ["Ta", "2a", 0, 0, 0], ["V", "2b", 0, 0, 0.5], ["O", "4e", 0, 0, 0.2447], ["O", "8h", 0.2141, 0.286, 0]], "relaxed_in": "r²SCAN+U (U = 1 eV on V)", "starting_structure": "a calculated one from the Open Quantum Materials Database"}, "ground_state": {"method": "r²SCAN+U", "program": "dft", "energy_above_hull_meV_per_atom": 0, "band_gap_eV": 0.77, "band_gap_with_spin_orbit_eV": 0.77, "magnetic_order": "antiferromagnetic"}, "notes_on_the_results": {"notes": ["With 2% less and more volume (steps of 0.02 in ln V), and the shape and atoms relaxed, in the same magnetic order, the pressure changes by +3.61 and −3.30 GPa, which is a bulk modulus of 173 GPa. Each 1% of volume changes a by 0.34% and c by 0.31%.", "The r²SCAN+U gap changes by −46 meV when squeezed and by +45 meV when stretched, so dE/d ln V is 2.29 eV and dE/dP is −13.3 meV per GPa.", "The least direct gap changes by −35 meV when squeezed and by +34 meV when stretched, so its dE/d ln V is 1.72 eV and its dE/dP is −9.9 meV per GPa.", "The integral of the spin density's size, which is 0.21 μB per atom, changes by −0.60% when squeezed and by +0.59% when stretched, so d ln m/d ln V is 0.30.", "The remaining notes are on the crystal's structure and ground state.", "The crystal's relaxation began in space group C2/m with 10 atoms in the primitive cell, and ended within 0.03 Å of the higher symmetry of space group I4/m.", "Against the structure on which the magnetic orders were first compared, the lowest one's relaxation strains the crystal by up to 1.8% and shifts atoms by up to 0.21 Å."]}, "run_times": {"this_property": ["r²SCAN+U relaxation in a fixed cell, 11 runs (20 atoms, 150 k-points, spin-polarised): from 17 s (1 step) to 1.8 min (5 steps) on 16 vCPUs, summing to 13 min.", "r²SCAN+U single point with band energies, 3 runs (20 atoms, 150 k-points, bands at 67 k-points, spin-polarised): 18 to 48 s each on 16 vCPUs, summing to 1.8 min.", "Together these used 3.9 vCPU-hours."]}}